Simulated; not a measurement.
{"formula": "MnTiSnO6", "space_group": "P4_2nm", "property": "piezoelectric response", "method": {"name": "r²SCAN+U (U = 1.7 eV on Mn and 1.4 eV on Ti), from the Berry phases and stresses of strained cells, the Born charges and the vibrations at Γ, at 0 K, with those charges from Berry phases, and with the electronic permittivity in HSE06, in its magnetic order", "program": "dft", "known_error": "In our tests of r²SCAN on three crystals like wurtzite, d₃₃ was 2 to 20% from the measured one, and a soft crystal's coefficients, or those whose electrons' and atoms' parts largely cancel, can be much further off; none of those tests was on a magnet."}, "notes": ["Perturbation theory here doesn't take r²SCAN with spin, so the electronic permittivity, on which k² and g rest in part, is HSE06's. In our tests HSE06's electronic permittivity was 5% below the measured one in MnO, and 7 to 25% below PBEsol+U's in four oxides.", "The coefficients are the independent ones of one domain, in Voigt's notation, with x along a and y in the plane of a and b. e is for a held strain, and d for a free crystal. Both change sign in the inverted crystal.", "The values leave out spin–orbit coupling.", "The remaining notes are on the crystal's structure and ground state.", "In our tests on oxides, the gap in r²SCAN with a U missed measured ones by 0.5 eV on average, and was about as often too wide as too narrow.", "r²SCAN+U can choose the wrong magnetic order, or give one to a crystal that really has none."], "caution": "Some of these results are doubtful; see the notes after them.", "structure": {"cell": {"a": 4.589, "c": 9.057}, "sites": [["Mn", "2a", 0, 0, 0], ["Ti", "2a", 0, 0, 0.333], ["Sn", "2a", 0, 0, 0.6662], ["O", "4c", 0.1846, 0.1846, 0.1633], ["O", "4c", 0.1959, 0.1959, 0.8431], ["O", "4c", 0.2052, 0.2052, 0.4931]], "relaxed_in": "r²SCAN+U (U = 1.7 eV on Mn and 1.4 eV on Ti)", "starting_structure": "a calculated one from the Alexandria database"}, "values": {"largest_longitudinal_e_C_per_m2": 0.17, "largest_longitudinal_d_pC_per_N": 0.6, "largest_shear_d_pC_per_N": 1.3, "size_of_hydrostatic_d_pC_per_N": 0.4, "largest_longitudinal_g_mV_m_per_N": 2.7, "largest_thickness_coupling_k2_percent": 0.0, "largest_shear_thickness_coupling_k2_percent": 0.1, "largest_clamped_film_e31f_C_per_m2": 0.17, "largest_harvesting_figure_GPa": 0.14, "e_C_per_m2": {"e15": -0.16, "e31": -0.1, "e33": -0.02}, "d_pC_per_N": {"d15": -1.3, "d31": -0.2, "d33": 0.1}, "elastic_constants_GPa": {"C11": 288, "C12": 198, "C13": 157, "C33": 461, "C44": 121, "C66": 223}}, "ground_state": {"method": "r²SCAN+U", "program": "dft", "energy_above_hull_meV_per_atom": 44, "magnetic_order": "antiferromagnetic"}, "notes_on_the_results": {"notes": ["The longitudinal e is largest in size along any direction 54° from c, at −0.17 C/m². Of that, −0.02 comes from the electrons with the atoms held, and −0.15 from the atoms' shifts, to which the vibration at 271 cm⁻¹ (70% Ti and 28% O, by kinetic energy) gives −0.17.", "A plate's most nearly longitudinal thickness vibration has a coupling k² of under 0.1%, however the plate is cut. A shear thickness vibration's k² is up to 0.1%, with the normal along any direction normal to c. Its motion is along (x, y, z) = (0.00, 0.00, 1.00) if the normal lies along x, with an e of 0.16 C/m² in size and a stiffness at zero field of 121 GPa. The static permittivity along that normal is 25.9.", "In a film that its substrate holds in the plane, the transverse coefficient e₃₁,f, which is the charge on its faces for a stretch in the plane, is up to 0.17 C/m² in size, with the film's normal along (x, y, z) = (0.87, 0.00, 0.48). With that normal, e₃₁,f is +0.17 C/m² for a stretch along (x, y, z) = (−0.48, 0.00, 0.87), against +0.03 for one across that. Of the +0.17, +0.05 comes from the electrons with the atoms held, and +0.12 from the atoms' shifts, to which the vibration at 271 cm⁻¹ (70% Ti and 28% O, by kinetic energy) gives +0.25. The harvesting figure e₃₁,f²/ε is up to 0.14 GPa, with the normal along (x, y, z) = (0.87, 0.00, 0.49), where the film's relative permittivity is 25.0.", "In size, the largest longitudinal d is 0.6 pC/N, along any direction 56° from c. The largest voltage coefficient g of a plate with electrodes on its faces, which is d over the free crystal's permittivity, both along its normal, is 2.7 mV m/N, along any direction 55° from c. The largest shear coefficient of any cut is 1.3 pC/N in size, with the field along any direction normal to c, and the shear in a plane that contains the field. The hydrostatic coefficient, which is the polarisation that an equal pressure on all sides gives, is 0.4 pC/N in size. For a field along the polar axis, in whichever sense gives the larger result, the least of the three principal strain coefficients is −0.1 pC/N. That is no further from zero than its error of 0.8 pC/N, so its sign isn't settled.", "For comparison, the crystal was relaxed again and calculated wholly in PBEsol, with a U of 3.9 eV on Mn. Its volume there is the same. Its gap on the k-mesh is then 0.89 eV. That gives a largest longitudinal e of 0.13 C/m² and d of 0.5 pC/N. That relaxation, and any run in PBEsol with phonons or Berry phases, count in this record's times, but not in its values."]}, "run_times": {"this_property": ["r²SCAN+U finite-difference Γ-point phonons with their ground state (36 atoms, 75 k-points, spin-polarised): 10 min on 16 vCPUs (AMD EPYC).", "r²SCAN+U single point with Berry-phase polarisation, 27 runs (36 atoms, spin-polarised): from 29 s (5×5×5 k-mesh) to 4.6 min (6×6×6 k-mesh) on 16 vCPUs, summing to 52 min.", "HSE06 single point (36 atoms, 32 k-points, spin-polarised): 84 s on 16 vCPUs (AMD EPYC).", "HSE06 DFPT permittivity and Born charges with their ground state (36 atoms, 32 k-points, further k-points of its own for the field's response, spin-polarised): 10 min on 32 vCPUs (AMD EPYC).", "PBEsol+U single point (36 atoms, 32 k-points, spin-polarised): 27 s on 4 vCPUs (AMD EPYC).", "PBEsol+U single point, 2 runs (36 atoms, spin-polarised): 19 s (128 k-points) and 19 s (100 k-points) on 16 vCPUs (AMD EPYC).", "PBEsol+U relaxation (36 atoms, 75 k-points, spin-polarised, 6 steps): 26 s on 16 vCPUs (AMD EPYC).", "PBEsol+U single point with band energies, 2 runs (36 atoms, 100 k-points, spin-polarised): 11 s (bands at 3 k-points) and 32 s (bands at 38 k-points) on 16 vCPUs (AMD EPYC).", "PBEsol+U DFPT Γ-point phonons, permittivity and Born charges with their ground state (36 atoms, 75 k-points, further k-points of its own for the field's response, spin-polarised): 4.4 min on 16 vCPUs (AMD EPYC).", "PBEsol+U single point with Berry-phase polarisation, 5 runs (36 atoms, 7×7×7 k-mesh, spin-polarised): 30 to 84 s each on 16 vCPUs (AMD EPYC), summing to 4.2 min.", "Together these used 25 vCPU-hours."]}}